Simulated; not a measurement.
{"formula": "Y3PdO", "space_group": "Cmcm", "property": "optical response and colour of a metal", "method": {"name": "r²SCAN", "program": "dft", "known_error": "In our tests on 21 metals, its reflectance near 633 nm missed the measured one by 4 percentage points in the median, but by 19 to 28 in copper, TiN and AuAl₂, and in an earlier test by 38 in VN."}, "notes": ["The spectrum is that of independent particles, without local fields or spin–orbit coupling. The free electrons' damping isn't calculated, but taken as 0.1 eV. The transitions between bands are smeared by 0.1 eV, and their lifetimes, which would smooth peaks and dips, are left out.", "A reflectance is a flat surface's at normal incidence, and the colour is that of its mirror reflection in daylight. They and ε are means over polarisations. The film is free-standing and has that mean ε, and the sunlight is AM1.5G. The sphere is far smaller than the wavelength, and a value for a range is a mean over photon energy.", "The lowest plasmon is taken as the first energy at which ε₁ rises through zero with an ε₂ under 2, or under 5 if that zero is sharp. The strongest peak of energy loss can lie far higher. Over 8 eV ε₁ often grazes zero, so the plasmon can be many eV wide, and another zero could have counted. Its energy hasn't been tested against measurement."], "caution": "The crystal's structure or ground state is in some doubt; see the notes after the results.", "values": {"unscreened_plasma_energy_of_free_electrons_eV": 2.58, "least_unscreened_plasma_energy_over_polarisations_eV": 1.54, "polarisation_of_plasmon_and_onset": "along a", "lowest_plasmon_eV": 12.05, "interband_onset_eV": null, "reflectance_percent": {"450 nm": 34, "550 nm": 53, "633 nm": 57, "650 nm": 56}, "permittivity_at_633_nm": {"ε1": -4.5, "ε2": 16}, "interband_ε2": {"0.5 eV": 59, "0.75 eV": 27, "1 eV": 21, "1.25 eV": 23, "1.5 eV": 21, "2 eV": 15, "3 eV": 5.8, "5 eV": 5.6}, "plasmonic_quality_−ε1/ε2_at_633_nm": 0.29, "colour_CIELAB": {"L*": 78, "a*": -2, "b*": 19, "C*": 20}, "sunlight_absorbed_by_an_opaque_piece_percent": 47, "daylight_through_a_10_nm_film_percent": 39, "width_of_hyperbolic_range_eV": 0.0, "absorption_of_a_small_sphere_in_water_um2_per_um3": {"400 to 700 nm": 29, "700 to 1350 nm": 6.5}, "mean_interband_ε2_from_800_to_2500_nm": 27}, "structure": {"cell": {"a": 3.655, "b": 12.256, "c": 9.282}, "sites": [["Y", "4c", 0, 0.0625, 0.25], ["Y", "8f", 0, 0.3713, 0.0635], ["Pd", "4c", 0, 0.752, 0.25], ["O", "4a", 0, 0, 0]], "relaxed_in": "r²SCAN", "starting_structure": "a calculated one from the Alexandria database"}, "ground_state": {"method": "r²SCAN", "program": "dft", "energy_above_hull_meV_per_atom": 59, "magnetic_order": "none", "kind_of_order_is_decided_in_this_method": false}, "notes_on_the_results": {"notes": ["The free electrons' plasma energy is 2.58 eV (3.1 along a, 1.5 along b and 2.8 along c). The plasmon is given for light polarised along a, where the crystal conducts best. That polarisation's ε₁ first rises through zero at 0.98 eV, but with an ε₂ of 17 that is too damped to count as a plasmon. The lowest zero that is sharp, or has little loss, is the plasmon at 12.05 eV.", "Up to 8 eV, the mean ε₂ of the transitions between bands has a local peak of 7.2 at 4.4 eV. For light polarised along a, the ε₂ of the transitions between bands is already over 1 at 0.3 eV, the lowest energy that is looked at, so no onset is given. A clear window, in which it stays under 1 just above the plasmon, is looked for only where the plasmon lies under 5 eV.", "At 633 nm, depending on the polarisation, it reflects 59% along a, 53% along b and 60% along c, a contrast of 7 points.", "Between 0.5 and 5 eV, a small sphere of it in water absorbs with its most prominent peak at 2.60 eV, where its cross-section for each volume is 41 μm² per μm³ and ε is −1.8 + 5.0i for the polarisation that absorbs most. By 5 eV that cross-section has risen further, to 66. The sphere's plasmon needs ε₁ near −3.5 and a small ε₂.", "From 5.96 eV to 7.35 eV, ε₁ is negative for one polarisation and positive for another, and that is the widest of several such stretches. But to count as hyperbolic it has to be larger in size than ε₂ in both, and no such range is 0.05 eV wide. Within that stretch it comes nearest at 6.14 eV, where ε is 1.4 + 5.4i along a, −0.14 + 4.7i along b and −1.3 + 5.0i along c.", "The remaining notes are on the crystal's structure and ground state.", "The magnetic order is undecided, since the lowest states are too close to rank with confidence."]}, "run_times": {"this_property": ["r²SCAN single point with independent-particle optics (10 atoms, 288 k-points, 144-point k-mesh for the optics, 159 bands, k·p interpolation between the k-points): 2.1 min on 4 vCPUs (AMD EPYC)."]}}